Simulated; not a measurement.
{"formula": "K2UBrCl6", "space_group": "P1", "property": "effective masses", "method": {"name": "r²SCAN+U without spin–orbit coupling or phonons, as the bare bands' conductivity masses, averaged over each edge's carriers at 300 K", "program": "The DFT code and BoltzTraP2 26.3.1"}, "notes": ["A carrier's mass is the harmonic mean over directions.", "The distance to the next band is the least at one k-point, among the states within 0.1 eV of the edge.", "A density-of-states mass is that of one band with both spins which would hold as many carriers.", "The moments are held in their order, which a real crystal may have lost at 300 K. Another order, even of nearly the same energy, can halve or double a heavy mass.", "Values are capped at 50 mₑ. A heavier mass is only rough, and the interpolation's noise can make it far too light.", "These masses can depend strongly on the U, and with the same U two codes differed by a quarter in one of our tests. Real carriers in such a crystal may hop as small polarons, which are left out.", "In reality an actinide's 5f bands are much changed by spin–orbit coupling and by correlation, which are left out, so the figures for any edge that is made of them are only a rough guide.", "Coordinates of k are in the reciprocal axes of the conventional cell.", "The remaining notes are on the crystal's structure and ground state.", "The ground state's moments on uranium are the spins alone, without the orbital moments that spin–orbit coupling brings. The real moments on uranium, and their order, may be quite different, or they may vanish.", "In our tests on UO₂, CeO₂ and CeF₃, the gap in r²SCAN+U was about 1 to 3 eV too narrow (against the measured gaps in Chen and Kaltsoyannis, J. Phys. Chem. C 126, 11426, 2022; Lukens et al., Chemical Science, 2023; and Itoh et al., Journal of Luminescence, 2009).", "With spin–orbit coupling a gap in r²SCAN+U is usually too narrow, so it needn't be nearer the real one than the gap without.", "r²SCAN+U can choose the wrong magnetic order, or give one to a crystal that really has none."], "caution": "Some of these results are doubtful; see the notes after them.", "structure": {"cell": {"a": 6.029, "b": 7.571, "c": 8.259, "alpha": 97.47, "beta": 101, "gamma": 96.8}, "sites": [["K", "1a", 0, 0, 0], ["K", "1a", 0.363, 0.2244, 0.6041], ["U", "1a", 0.0684, 0.6493, 0.4173], ["Br", "1a", 0.511, 0.1237, 0.9556], ["Cl", "1a", 0.2302, 0.402, 0.2602], ["Cl", "1a", 0.3235, 0.8896, 0.3194], ["Cl", "1a", 0.3807, 0.6546, 0.6701], ["Cl", "1a", 0.7663, 0.6536, 0.1639], ["Cl", "1a", 0.8363, 0.4026, 0.5243], ["Cl", "1a", 0.9202, 0.9032, 0.5835]], "relaxed_in": "r²SCAN+U (U = 1 eV on uranium)", "starting_structure": "a calculated one from the Alexandria database"}, "values": {"electron_mass_mₑ": 12, "electron_masses_by_direction_mₑ": {"at 2° from b": 4.7, "at 5° from [10−1]": 34, "at 17° from [101]": "over 50"}, "electron_density_of_states_mass_mₑ": 5.9, "effective_density_of_conduction_states_at_300_K_per_cm3": 3.6e+20, "conduction_bottom_at": "zone-boundary point k = (0, 0.5, 0)", "distance_to_the_next_conduction_band_of_its_spin_eV": 0.01, "distance_to_the_conduction_bottom_of_the_other_spin_eV": 0.51, "hole_mass_mₑ": "over 50", "hole_masses_by_direction_mₑ": {"at 7° from a": "over 50", "at 23° from [111]": "over 50", "at 16° from [01−1]": "over 50"}, "hole_density_of_states_mass_mₑ": 16, "effective_density_of_valence_states_at_300_K_per_cm3": 1.6e+21, "valence_top_at": "zone-boundary point k = (0.5, 0, −0.5)", "distance_to_the_next_valence_band_of_its_spin_eV": 0.22, "distance_to_the_valence_top_of_the_other_spin_eV": 0.02}, "ground_state": {"method": "r²SCAN+U", "program": "dft", "energy_above_hull_meV_per_atom": 55, "magnetic_order": "ferromagnetic", "kind_of_order_is_decided_in_this_method": false}, "notes_on_the_results": {"notes": ["Electrons, whose edge lies at the zone-boundary point k = (0, 0.5, 0): 4.74 mₑ at 2° from b, 34.2 at 5° from [10−1] and 80 at 17° from [101], with a harmonic mean of 11.9. Their density-of-states mass, that of one band with both spins which would hold as many carriers as all their valleys do, is 5.90 mₑ. At the edge's own wavevector, the next band of its spin lies 0.13 eV higher. Among the states within 0.1 eV of the edge, that vertical distance falls to about 0.01 eV. The other spin's edge lies about 0.51 eV higher.", "Holes, whose edge lies at the zone-boundary point k = (0.5, 0, −0.5): 55 mₑ at 7° from a, 81 at 23° from [111] and 340 at 16° from [01−1], with a harmonic mean of 90. Their density-of-states mass, that of one band with both spins which would hold as many carriers as all their valleys do, is 15.9 mₑ. At the edge's own wavevector, the next band of its spin lies 0.27 eV lower. Among the states within 0.1 eV of the edge, that vertical distance falls to about 0.22 eV. The other spin's edge lies about 0.02 eV lower.", "The gap of these bands, 0.89 eV, is well under HSE06's, 1.83, so their edges may be other states than the real ones, or have other shapes.", "The remaining notes are on the crystal's structure and ground state.", "The magnetic order is undecided, since the lowest states are too close to rank with confidence."], "on_the_method": {"known_error": "We have no test on magnets or on bands as narrow as its electrons' and holes', whose masses depend strongly on the functional and the U, and whose real carriers often hop as small polarons."}}, "run_times": {"this_property": ["r²SCAN+U single point with band energies, 4 runs (10 atoms, 120 k-points, spin-polarised): from 1.9 min (bands at 320 k-points) to 4.4 min (bands at 250 k-points) on 16 vCPUs, summing to 11 min.", "BoltzTraP2, band interpolation and Boltzmann transport (10 atoms, 12 bands, 292 irreducible k-points): 6 s on 4 vCPUs (AMD EPYC).", "Together these used 3.0 vCPU-hours."]}}